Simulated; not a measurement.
{"formula": "C14H15NO2S", "space_group": "P-1", "property": "band gap", "method": {"name": "HSE06, without phonons or spin–orbit coupling, but for the values that name the coupling", "program": "dft", "known_error": "In our tests on crystals of molecules or rare-gas atoms, HSE06's gap was 2 to 4.6 eV narrower than our G₀W₀'s and 3.8 narrower than one measured band gap, though 0.3 above one edge of absorption."}, "notes": ["Coordinates of k are in the reciprocal axes of the conventional cell."], "values": {"band_gap_eV": 4.15, "gap_type": "direct", "valence_top_at": "zone-boundary point k = (0.5, 0, 0.5)", "conduction_bottom_at": "zone-boundary point k = (0.5, 0, 0.5)", "least_direct_gap_eV": 4.15, "band_gap_with_spin_orbit_eV": 4.15}, "structure": {"cell": {"a": 8.469, "b": 8.463, "c": 8.962, "alpha": 86.58, "beta": 79.08, "gamma": 73.57}, "sites": [["C", "2i", 0.0229, 0.1907, 0.0493], ["C", "2i", 0.0496, 0.0876, 0.3156], ["C", "2i", 0.0804, 0.1902, 0.8938], ["C", "2i", 0.1158, 0.0879, 0.1483], ["C", "2i", 0.2368, 0.0867, 0.8338], ["C", "2i", 0.2473, 0.4371, 0.1805], ["C", "2i", 0.2708, 0.9832, 0.0857], ["C", "2i", 0.2894, 0.6309, 0.3616], ["C", "2i", 0.3316, 0.9831, 0.9305], ["C", "2i", 0.3571, 0.5165, 0.244], ["C", "2i", 0.3686, 0.4492, 0.7536], ["C", "2i", 0.3899, 0.7056, 0.4213], ["C", "2i", 0.4391, 0.3354, 0.6365], ["C", "2i", 0.4709, 0.5223, 0.8121], ["H", "2i", 0.0309, 0.7909, 0.6465], ["H", "2i", 0.0046, 0.2675, 0.8186], ["H", "2i", 0.0246, 1.0004, 0.6556], ["H", "2i", 0.0997, 0.7296, 0.9048], ["H", "2i", 0.1513, 0.0538, 0.3801], ["H", "2i", 0.1404, 0.4276, 0.2665], ["H", "2i", 0.1567, 0.6589, 0.4081], ["H", "2i", 0.1983, 0.5095, 0.0856], ["H", "2i", 0.2349, 0.4808, 0.7954], ["H", "2i", 0.3153, 0.3144, 0.137], ["H", "2i", 0.3463, 0.9017, 0.1594], ["H", "2i", 0.3363, 0.7929, 0.5134], ["H", "2i", 0.4095, -0.0149, 0.6465], ["H", "2i", 0.4165, 0.6128, 0.9018], ["H", "2i", 0.4538, 0.9036, 0.8836], ["O", "2i", 0.1439, 0.3505, 0.5835], ["O", "2i", 0.3931, 0.1705, 0.4196], ["N", "2i", 0.3001, 0.0764, 0.6751], ["S", "2i", 0.3092, 0.2394, 0.567]], "relaxed_in": "r²SCAN+rVV10", "starting_structure": "a measured one from the Crystallography Open Database"}, "ground_state": {"method": "r²SCAN+rVV10", "program": "dft", "energy_above_hull_meV_per_atom": 177, "band_gap_eV": 3.38, "magnetic_order": "none"}, "notes_on_the_results": {"notes": ["The valence bands are as high at the zone-boundary point k = (0, 0.5, 0.5), to within 0.01 eV.", "Spin–orbit coupling doesn't change the gap in r²SCAN on this structure, and so is taken not to change HSE06's.", "The remaining notes are on the crystal's structure and ground state.", "Its volume ends 9% smaller than in the measured structure from which it began. The calculation leaves out thermal and zero-point expansion."]}, "run_times": {"this_property": ["HSE06 single point with band energies (66 atoms, 12 k-points, bands at 8 k-points): 39 s on 32 vCPUs (Intel Xeon).", "r²SCAN single point, 2 runs (66 atoms): 11 s (3×3×3 k-mesh) and 25 s (80 k-points) on 16 vCPUs (Intel Xeon).", "r²SCAN single point with band energies, 2 runs (66 atoms, 3×3×3 k-mesh): 19 s (bands at 23 k-points) and 33 s (bands at 78 k-points) on 16 vCPUs (Intel Xeon).", "r²SCAN+SOC single point with band energies (66 atoms, 3×3×3 k-mesh, with a search for the band edges over many further k-points): 22 s on 16 vCPUs (AMD EPYC).", "Together these used 50 vCPU-minutes.", "Of these, the runs added for a study of the band edges with spin–orbit coupling (methods run: r²SCAN, r²SCAN+SOC) used 29 vCPU-minutes.", "A calculation may also rest on runs that weren't added for it."]}}